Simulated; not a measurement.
{"material": "amorphous Lu₀.₇Y₀.₃O₁.₂₉N₀.₁₄ on GaN", "family": "amorphous insulators on GaN and silicon carbide", "design": {"channel": "GaN", "host": "Lu", "guest": "Y", "share": 0.3, "nitrogen": 0.1}, "what": "one cell of amorphous Lu₀.₇Y₀.₃O₁.₂₉N₀.₁₄", "formula": "Lu28Y12N6O51", "method": "Quenched from the melt with the learned potential PET-MAD, which also gave the vibrations, and relaxed with its cell in r²SCAN (our DFT code). The gap with vibrations is from one snapshot, so its difference from the gap at rest is noisy. A gap is at Γ. It passes over one filled level for every 20 anions, and up to as many empty ones that are spread over fewer than ten atoms. The optical permittivity is from r²SCAN in VASP.", "check_against_measurements": {"summary": "Barriers for holes were compared with 18 photoemission values from three groups, mostly of simple oxides on GaN. A change of insulator within one group's values was 0.63 eV off, against 1.03 eV for predicting no change, but among the metal oxides alone it was hardly better than predicting no change. Barriers for electrons failed the same check (1.6 eV off, no better than no change), and oxynitrides, the interface's own dipole and the other properties are unchecked.", "properties": {"barrier for holes": {"bar": "missed, with an error in a change of 0.63 eV, where 0.5 was allowed and predicting no change gives 1.03", "least_change_taken_as_resolved": "0.65 eV"}}, "failed": {"barrier for electrons": "an error in a change of 1.63 eV, against a bar of 0.50 and 1.60 for predicting no change"}}, "known_limit": "Against 12 measured cases on GaN and SiC, ten of this method's conduction edges were within about 0.8 eV, as often high as low. MgO's was about 3 eV too low, and that of an oxide of Al and Ti 1.5 eV too high. So a change in the barrier for electrons between insulators was no better than predicting none.", "caveats": ["By our own rule, a cell is partly crystallised if its cations' strongest Bragg peak is over half a perfect crystal's. Glassy ones have 0.15 to 0.4 of it, and some lie between.", "The hybrid's gaps of these glasses can miss those of real films by about 2 eV either way. Silica's is 9.9 eV against a measured 8.9 (Afanas'ev and Stesmans, 2000), and MgO's barriers on GaN are 2.3 eV for holes and 0.1 for electrons, against a measured 1.2 and 2.8 (Supardan and colleagues, 2019)."], "quench_ps": 14.1, "partly_crystallised": false, "density_g_cm3": 7.873, "optical_permittivity_zz": 3.895, "gap_ev": {"r2scan": 2.919, "hse06": 3.754, "dielectric_dependent_pbe0": 4.527, "dielectric_dependent_pbe0_with_vibrations": 4.239}, "cations": {"Lu": {"anions_around": 5.857, "median_bond_angstrom": 2.239}, "Y": {"anions_around": 5.917, "median_bond_angstrom": 2.294}}, "largest_force_left_ev_angstrom": 0.023, "structure_from_learned_potential": {"lattice_angstrom": [[11.317, 0.0, 0.0], [0.0, 11.317, 0.0], [0.0, 0.0, 11.317]], "sites_fractional": [["O", 0.9584, 0.7099, 0.3478], ["Lu", 0.4555, 0.8552, 0.414], ["Lu", 0.154, 0.3684, 0.1202], ["Lu", 0.3786, 0.0819, 0.2099], ["O", 0.9421, 0.4314, 0.4604], ["O", 0.2455, 0.977, 0.1003], ["O", 0.2832, 0.2689, 0.8745], ["Lu", 0.3628, 0.3655, 0.3014], ["O", 0.0043, 0.4496, 0.1732], ["Lu", 0.894, 0.5308, 0.308], ["O", 0.0895, 0.9145, 0.2794], ["Y", 0.0954, 0.305, 0.8325], ["Lu", 0.1035, 0.3824, 0.5409], ["O", 0.2283, 0.2088, 0.2536], ["O", 0.6427, 0.8991, 0.4685], ["O", 0.4243, 0.8231, 0.5988], ["O", 0.8455, 0.8186, 0.9807], ["Y", 0.8753, 0.2791, 0.1051], ["O", 0.9975, 0.1486, 0.7876], ["O", 0.6159, 0.3336, 0.0356], ["O", 0.903, 0.9358, 0.4647], ["Lu", 0.6249, 0.9087, 0.6617], ["O", 0.7806, 0.1744, 0.9566], ["Lu", 0.7627, 0.0159, 0.3431], ["O", 0.8878, 0.7114, 0.6038], ["Lu", 0.9581, 0.5691, 0.0112], ["Lu", 0.2787, 0.5809, 0.967], ["N", 0.1605, 0.9579, 0.5692], ["O", 0.586, 0.6411, 0.0704], ["Y", 0.2273, 0.1163, 0.4889], ["O", 0.828, 0.6298, 0.1452], ["O", 0.3089, 0.9429, 0.8441], ["Y", 0.5543, 0.5963, 0.7629], ["N", 0.7842, 0.3711, 0.2576], ["Lu", 0.0856, 0.0808, 0.1762], ["Lu", 0.7006, 0.3338, 0.8578], ["Y", 0.8964, 0.0307, 0.897], ["O", 0.1196, 0.471, 0.9519], ["N", 0.0498, 0.2015, 0.5118], ["Lu", 0.8018, 0.7683, 0.446], ["O", 0.4329, 0.1042, 0.0056], ["O", 0.0223, 0.8969, 0.7948], ["O", 0.2104, 0.4352, 0.698], ["Lu", 0.619, 0.1153, 0.0338], ["Lu", 0.8891, 0.2551, 0.4057], ["Lu", 0.234, 0.8147, 0.2031], ["Lu", 0.102, 0.5898, 0.7396], ["O", 0.3504, 0.2075, 0.6211], ["O", 0.7122, 0.1779, 0.4435], ["Lu", 0.3137, 0.6139, 0.4997], ["O", 0.0053, 0.972, 0.0492], ["O", 0.5059, 0.3246, 0.4377], ["O", 0.4272, 0.8853, 0.2194], ["O", 0.2159, 0.7076, 0.8353], ["O", 0.4119, 0.0617, 0.4058], ["Lu", 0.4288, 0.3277, 0.0008], ["Lu", 0.3888, 0.1207, 0.8047], ["Y", 0.8433, 0.5205, 0.6207], ["N", 0.4494, 0.5345, 0.611], ["O", 0.5197, 0.2658, 0.8305], ["O", 0.6559, 0.7576, 0.7638], ["O", 0.9447, 0.6214, 0.8333], ["O", 0.0558, 0.2293, 0.0423], ["Lu", 0.2607, 0.8416, 0.6843], ["Y", 0.4474, 0.6224, 0.1967], ["Lu", 0.5733, 0.51, 0.4637], ["Y", 0.1367, 0.8665, 0.9401], ["O", 0.2627, 0.7635, 0.3784], ["O", 0.4207, 0.4931, 0.8792], ["O", 0.5462, 0.4671, 0.263], ["O", 0.9936, 0.4254, 0.6971], ["N", 0.3232, 0.4661, 0.1312], ["O", 0.6527, 0.102, 0.2118], ["O", 0.7459, 0.5847, 0.4444], ["O", 0.3399, 0.7308, 0.0618], ["O", 0.7663, 0.8532, 0.247], ["Lu", 0.6225, 0.2754, 0.2883], ["Lu", 0.5202, 0.1589, 0.5315], ["Lu", 0.3852, 0.3824, 0.7155], ["Y", 0.9822, 0.0325, 0.6271], ["O", 0.8241, 0.4305, 0.9842], ["O", 0.0932, 0.7234, 0.0804], ["O", 0.915, 0.1389, 0.2561], ["O", 0.7993, 0.9678, 0.7271], ["N", 0.6861, 0.4621, 0.7165], ["O", 0.1643, 0.6913, 0.5913], ["Lu", 0.6907, 0.4891, 0.1198], ["Lu", 0.6966, 0.7909, 0.0809], ["O", 0.4584, 0.2468, 0.1893], ["Lu", 0.0829, 0.8196, 0.4528], ["Y", 0.8519, 0.7805, 0.785], ["Y", 0.9465, 0.8152, 0.173], ["Y", 0.4183, 0.9016, 0.0035], ["O", 0.4755, 0.6603, 0.3878], ["O", 0.2437, 0.4533, 0.4234], ["O", 0.6059, 0.9316, 0.9993], ["O", 0.53, 0.0599, 0.6913]]}, "structure_after_r2scan": {"lattice_angstrom": [[11.588, -0.213, -0.134], [-0.213, 11.366, 0.269], [-0.134, 0.269, 11.007]], "sites_fractional": [["O", 0.9521, 0.7148, 0.3464], ["Lu", 0.456, 0.8511, 0.4142], ["Lu", 0.1479, 0.3784, 0.1365], ["Lu", 0.3682, 0.0787, 0.2095], ["O", 0.9393, 0.43, 0.4675], ["O", 0.239, 0.975, 0.0972], ["O", 0.2846, 0.2632, 0.8772], ["Lu", 0.3673, 0.3558, 0.3097], ["O", 0.0175, 0.4748, 0.1889], ["Lu", 0.8922, 0.5352, 0.3111], ["O", 0.0902, 0.9122, 0.2801], ["Y", 0.0961, 0.2992, 0.8443], ["Lu", 0.1001, 0.3804, 0.544], ["O", 0.2286, 0.1996, 0.2638], ["O", 0.6431, 0.8952, 0.4649], ["O", 0.4351, 0.825, 0.6082], ["O", 0.8413, 0.832, 0.9717], ["Y", 0.8576, 0.264, 0.1056], ["O", 0.0043, 0.1442, 0.7894], ["O", 0.616, 0.3347, 0.0373], ["O", 0.9011, 0.9391, 0.4582], ["Lu", 0.6228, 0.909, 0.6631], ["O", 0.7751, 0.1777, 0.9349], ["Lu", 0.765, 0.0177, 0.3385], ["O", 0.9003, 0.7149, 0.5966], ["Lu", 0.9616, 0.5693, 0.0152], ["Lu", 0.2862, 0.5778, 0.9655], ["N", 0.1609, 0.9552, 0.5709], ["O", 0.5857, 0.6406, 0.058], ["Y", 0.2254, 0.1184, 0.4849], ["O", 0.8287, 0.6345, 0.1358], ["O", 0.3068, 0.942, 0.843], ["Y", 0.5544, 0.5955, 0.7635], ["N", 0.7903, 0.3712, 0.2563], ["Lu", 0.0811, 0.0833, 0.1798], ["Lu", 0.6965, 0.3403, 0.8541], ["Y", 0.8857, 0.0295, 0.8898], ["O", 0.1228, 0.4779, 0.9545], ["N", 0.0532, 0.2019, 0.5102], ["Lu", 0.7988, 0.7696, 0.441], ["O", 0.4315, 0.0991, 0.0121], ["O", 0.0119, 0.8999, 0.7924], ["O", 0.2094, 0.4354, 0.7002], ["Lu", 0.6155, 0.1166, 0.0162], ["Lu", 0.8858, 0.2554, 0.4093], ["Lu", 0.2273, 0.8103, 0.205], ["Lu", 0.1022, 0.5846, 0.7473], ["O", 0.352, 0.2038, 0.6194], ["O", 0.7087, 0.1711, 0.4413], ["Lu", 0.3098, 0.6048, 0.4975], ["O", 0.0028, 0.9819, 0.0453], ["O", 0.5127, 0.3239, 0.4456], ["O", 0.4254, 0.8934, 0.2182], ["O", 0.2137, 0.7117, 0.8387], ["O", 0.4113, 0.0553, 0.4099], ["Lu", 0.4278, 0.3256, 0.0064], ["Lu", 0.3862, 0.1192, 0.8052], ["Y", 0.8497, 0.523, 0.626], ["N", 0.4466, 0.534, 0.6119], ["O", 0.5187, 0.2649, 0.8343], ["O", 0.6627, 0.7538, 0.7618], ["O", 0.943, 0.6198, 0.8283], ["O", 0.0467, 0.2435, 0.0511], ["Lu", 0.27, 0.8363, 0.6819], ["Y", 0.4552, 0.6136, 0.1946], ["Lu", 0.5769, 0.5071, 0.4758], ["Y", 0.1333, 0.877, 0.9351], ["O", 0.265, 0.7685, 0.3874], ["O", 0.4211, 0.4906, 0.8797], ["O", 0.5571, 0.4657, 0.2627], ["O", 0.9936, 0.4189, 0.7073], ["N", 0.3278, 0.4573, 0.1337], ["O", 0.6891, 0.1277, 0.1878], ["O", 0.7477, 0.5846, 0.4443], ["O", 0.3366, 0.7241, 0.0721], ["O", 0.7644, 0.8569, 0.2392], ["Lu", 0.6257, 0.2776, 0.2865], ["Lu", 0.5178, 0.1534, 0.5342], ["Lu", 0.3791, 0.3797, 0.7153], ["Y", 0.987, 0.0306, 0.624], ["O", 0.8244, 0.4305, 0.9851], ["O", 0.0846, 0.7342, 0.0792], ["O", 0.9206, 0.1403, 0.2628], ["O", 0.7985, 0.9685, 0.7156], ["N", 0.6817, 0.4701, 0.703], ["O", 0.1683, 0.684, 0.5919], ["Lu", 0.6948, 0.492, 0.1139], ["Lu", 0.6962, 0.7923, 0.0696], ["O", 0.4578, 0.2417, 0.1972], ["Lu", 0.0789, 0.8152, 0.4596], ["Y", 0.8551, 0.7803, 0.7767], ["Y", 0.9437, 0.8206, 0.1678], ["Y", 0.4159, 0.8988, 0.0099], ["O", 0.472, 0.6567, 0.386], ["O", 0.2445, 0.4426, 0.4216], ["O", 0.5998, 0.932, 0.9922], ["O", 0.531, 0.0575, 0.7032]]}, "run_times": ["r²SCAN and HSE06 on the channel's crystal in our DFT code (4 atoms): 11 s on 16 vCPUs (Intel Xeon).", "melt, quench and vibrations of the glass with PET-MAD, 6 runs (97 atoms): 1,347 to 1,767 s each on 4 vCPUs (AMD EPYC).", "r²SCAN relaxation of the glass in our DFT code, 6 runs (97 atoms): 278 to 1,347 s each on 16 vCPUs (Intel Xeon).", "levels of the glass in our DFT code, once with HSE06 and twice with dielectric-dependent PBE0, 6 runs (97 atoms): 680 to 1,071 s each on 16 vCPUs (Intel Xeon).", "melt and quench of the insulator on the channel with PET-MAD, 10 runs (281 atoms): 1,220 to 1,820 s each on 16 vCPUs (AMD EPYC).", "r²SCAN relaxation of the stack in our DFT code, 10 runs (371 atoms): 528 to 1,780 s each on 16 vCPUs (Intel Xeon)."]}